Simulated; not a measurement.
{"formula": "C6H12O2N2", "space_group": "P-1", "property": "spin–orbit splittings at the band edges", "method": {"name": "r²SCAN with spin–orbit coupling", "program": "dft", "known_error": "In our tests on 11 semiconductors with no atom heavier than tellurium, r²SCAN's split-off energies were typically 5% under the measured ones (in Carrier and Wei, arXiv:cond-mat/0403409), while its gaps are usually too narrow, and its spin splittings have had only one test against measurement (Sakano et al., arXiv:1205.3005)."}, "notes": ["The bands, and so the gap, were made self-consistent with spin–orbit coupling, with no atom moved.", "The crystal has an inversion, which with time reversal keeps every level twofold, so no band's spins are split.", "Coordinates of k are in the reciprocal axes of the conventional cell.", "The remaining notes are on the crystal's structure and ground state.", "In a crystal of molecules, the gap in r²SCAN+rVV10 was typically 35 to 45% narrower than by G₀W₀ in our tests."], "caution": "The crystal's structure or ground state is in some doubt; see the notes after the results.", "structure": {"cell": {"a": 5.066, "b": 5.346, "c": 6.978, "alpha": 66.83, "beta": 85.87, "gamma": 72.36}, "sites": [["C", "2i", 0.0441, 0.4418, 0.4154], ["C", "2i", 0.1025, 0.7751, 0.808], ["C", "2i", 0.1901, 0.6259, 0.6592], ["H", "2i", 0.1158, 0.5959, 0.2829], ["H", "2i", 0.2213, 0.2488, 0.4753], ["H", "2i", 0.2778, 0.7628, 0.5254], ["H", "2i", 0.2448, 0.9489, 0.9761], ["H", "2i", 0.3611, 0.4312, 0.7357], ["H", "2i", 0.4994, 0.788, 0.8425], ["O", "2i", 0.1434, 0.1568, 0.1446], ["N", "2i", 0.2991, 0.8361, 0.8825]], "relaxed_in": "r²SCAN+rVV10", "starting_structure": "a measured one from the Crystallography Open Database"}, "values": {"r²SCAN_gap_without_the_coupling_eV": 4.88, "r²SCAN_gap_with_the_coupling_eV": 4.88, "valence_top_at": "Γ", "conduction_bottom_at": "zone-boundary point k = (0, 0.5, 0.5)", "valence_spin_splitting_meV": 0, "valence_spin_splitting_coefficient_α_eV_Å": 0, "conduction_spin_splitting_meV": 0, "conduction_spin_splitting_coefficient_α_eV_Å": 0}, "ground_state": {"method": "r²SCAN+rVV10", "program": "dft", "energy_above_hull_meV_per_atom": 61, "magnetic_order": "none"}, "notes_on_the_results": {"notes": ["Without the coupling, neither edge is a threefold level that lies clear of the other bands, so no split-off energy is given.", "The remaining notes are on the crystal's structure and ground state.", "Its volume ends 9% smaller than in the measured structure from which it began. The calculation leaves out thermal and zero-point expansion.", "Learned potentials relaxed some other structures of this formula and put them higher, and DFT didn't calculate them, so one may still be lower."]}, "run_times": {"this_property": ["r²SCAN single point (22 atoms, 72 k-points): 10 s on 4 vCPUs (AMD EPYC).", "r²SCAN single point (22 atoms, 240 k-points): 4 s on 16 vCPUs (AMD EPYC).", "r²SCAN single point with band energies, 2 runs (22 atoms, 72 k-points): 6 s (bands at 30 k-points) and 7 s (bands at 229 k-points) on 16 vCPUs (AMD EPYC).", "r²SCAN+SOC single point with band energies (22 atoms, 72 k-points, with a search for the band edges over many further k-points): 10 s on 16 vCPUs (AMD EPYC).", "Together these used 7.9 vCPU-minutes."]}}